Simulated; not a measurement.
{"formula": "Pb2Br3F", "space_group": "C2/m", "property": "electric field gradients and quadrupole couplings", "method": {"name": "r²SCAN+rVV10", "program": "dft", "known_error": "In our tests on 74 crystals, 83 quadrupole couplings of various elements lay typically 10% from the measured ones, and within 25% four times in five, though small ones can be far off."}, "notes": ["The gradients are for atoms at rest. Vzz is the tensor's principal value of largest size. A coupling is the size of eQVzz/h, for the isotope's tabulated quadrupole moment Q (Stone, IAEA, INDC(NDS)-0833, 2021). A site's number counts its element's sites in the structure's order.", "Spin–orbit coupling is left out, which can move the gradients at and beside Pb. In our tests it moved some heavy elements' by next to nothing, and Bi's in Bi₂Se₃ by over half.", "We haven't compared a gradient at Pb1 and Pb2 with measurement, so the known error doesn't cover it.", "The remaining notes are on the crystal's structure and ground state.", "Without spin–orbit coupling, the gap in r²SCAN+rVV10 of a halide of Tl or Pb is typically about 10% too narrow.", "With spin–orbit coupling a gap in r²SCAN+rVV10 is usually too narrow, so it needn't be nearer the real one than the gap without."], "caution": "Some of these results are doubtful; see the notes after them.", "structure": {"cell": {"a": 16.5, "b": 4.315, "c": 11.062, "beta": 115.45}, "sites": [["Pb", "4i", 0.1018, 0, 0.4411], ["Pb", "4i", 0.3653, 0, 0.1846], ["Br", "4i", 0.1522, 0, 1.0073], ["Br", "4i", 0.272, 0, 0.377], ["Br", "4i", 0.4447, 0, 0.7709], ["F", "4i", 0.0641, 0, 0.6439]], "relaxed_in": "r²SCAN+rVV10", "starting_structure": "a calculated one from the Alexandria database"}, "values": {"sites": {"Pb1": {"Vzz_1e21_V_per_m2": 11.4, "asymmetry": 0.08}, "Pb2": {"Vzz_1e21_V_per_m2": -10.1, "asymmetry": 0.08}, "Br1": {"Vzz_1e21_V_per_m2": -9.65, "asymmetry": 0.35, "Vzz_axis": "at 82° to its shortest bond (to Pb)", "isotope": "79Br", "quadrupole_coupling_size_MHz": 72.0, "highest_NQR_line_MHz": 36.7}, "Br2": {"Vzz_1e21_V_per_m2": 6.43, "asymmetry": 0.01, "Vzz_axis": "along a", "isotope": "79Br", "quadrupole_coupling_size_MHz": 48.0, "highest_NQR_line_MHz": 24.0}, "Br3": {"Vzz_1e21_V_per_m2": 2.23, "asymmetry": 0.89, "Vzz_axis": "at 24° to its shortest bond (to Pb)", "isotope": "79Br", "quadrupole_coupling_size_MHz": 16.6, "highest_NQR_line_MHz": 9.34}, "F": {"Vzz_1e21_V_per_m2": -0.64, "asymmetry": 0.76}}}, "ground_state": {"method": "r²SCAN+rVV10", "program": "dft", "energy_above_hull_meV_per_atom": 83, "magnetic_order": "none"}, "notes_on_the_results": {"notes": ["By Löwdin's projections, Br1's p orbital along the axis of Vzz holds 1.86 electrons, and the two across it 1.75 each on average; Br2's p orbital along the axis of Vzz holds 1.76 electrons, and the two across it 1.82 each on average; Br3's p orbital along the axis of Vzz holds 1.78 electrons, and the two across it 1.78 each on average. These counts move charge from anions to cations, so they compare only between sites with like neighbours, and to about 0.03 electron. In our tests an imbalance of under 0.2 electron followed the gradient poorly.", "Where the asymmetry is near 1, Vzz's sign and axis say little."]}, "run_times": {"this_property": ["r²SCAN+rVV10 single point with electric field gradients (12 atoms, 108 k-points): 5 s on 16 vCPUs (AMD EPYC).", "r²SCAN+rVV10 single point (12 atoms, 108 k-points): 10 s on 16 vCPUs (Intel Xeon).", "Together these used 4.0 vCPU-minutes."]}}